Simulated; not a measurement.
{"material": "VPd₃ on 6H-SiC(0001)", "family": "contacts to silicon carbide", "design": {"semiconductor": "6H-SiC", "face": "(0001)", "contact": "VPd3"}, "name": "VPd₃ on 6H-SiC(0001)", "semiconductor": "6H-SiC", "semiconductor_face": "(0001)", "contact": "VPd3", "contact_structure": "relaxed from COD 2311010", "contact_space_group": "I4/mmm", "spin": "none, so any magnetic order is left out", "terminating_element": null, "segregated_element": null, "method": "Periodic cells of alternating semiconductor and contact, each with two interfaces and its own orientation of the contact, which takes the strain. The learned potential PET-MAD chose each cell's endings and arrangement. Our DFT code then relaxed all but the semiconductor's middle in r²SCAN (PAW, 480 eV). A barrier joins r²SCAN's Fermi level to the bulk's HSE06 band edges through the electrostatic potential in that middle, with spin–orbit coupling in the valence edge. It is the named face's, and the interface energy is the mean of that face's and the opposite one's. The interface energy is against the bulk semiconductor and the strained contact, whose strain energy is the learned potential's, at the chemical potentials given, which are in the middle of any range that is left free, and against the pure element for any added atoms. That with no reservoir has each cell at the potentials that favour it least, of those that the two crystals allow. A relaxation has settled once its forces are under 0.12 eV/Å and the next step promises under 0.03 eV, or once they are under 0.35 eV/Å and two steps have gained under 0.03 eV.", "check_against_measurements": {"summary": "This method failed its comparison with measurements on such contacts. Against 8 published barriers of cleanly laid or reacted contacts on bare 6H-SiC, it was 0.39 eV off (root mean square), and 0.18 eV too high on average. Seven more, on oxygen-covered 3C-SiC, were 0.71 eV too low. Over all 15, the difference between two contacts was 0.51 eV off, which is worse than the 0.41 eV of predicting none, and had the right sign in only 12 of 23 pairs that differ by 0.2 eV or more. Most compounds, and interface energies, are unchecked. The calculated gaps are 0.11 to 0.14 eV under the measured ones in Hara's thesis (Kyoto University). So these values are this method's, and aren't known to be a real contact's.", "properties": {}}, "notes": ["on this polar face the barrier is rough, as the potential's slope in the semiconductor's middle is followed in a straight line to the face", "every interface is clean and at 0 K; the search lets the outer 3 to 4 Å of each crystal mix, which for a reactive metal can take up most or all of the contact, as that may be only 11 Å thick", "the search is short and can miss the lowest arrangement, and the barriers have no image lowering or band bending", "the k-mesh is shifted to leave out the zone's centre, so states at a band's very edge aren't sampled; a negative barrier means that the Fermi level lies in the band, and its size is rough", "VASP supplied the band edges' small steps from the k-mesh to the true extrema, and the spin–orbit shift", "the search could add or remove outer atoms, so the element that meets the contact needn't be the one that usually ends this face"], "caution": "Some of these results are doubtful; see the notes after them.", "electron_barrier_eV": 1.35, "hole_barrier_eV": 1.56, "hse06_band_gap_eV": 2.91, "interface_energy_J_per_m2": 0.84, "interface_energy_with_no_reservoir_J_per_m2": 1.42, "values_are": "means over the cells", "cells_without_a_result": 0, "barrier_standard_error_eV": 0.16, "barrier_standard_error_is": "from the 0.27 eV by which such a contact's cells usually scatter", "chemical_potentials_against_the_elements_eV": {"Si": -0.36, "C": -0.36, "V": -0.49, "Pd": -0.16}, "cells": [{"contact_face": "(112)", "contact_strains_percent": [-1.9, -2.4], "area_angstrom2": 49.2, "formula": "C54Pd35Si61V9", "electron_barrier_eV": 1.31, "hole_barrier_eV": 1.6, "interface_energy_J_per_m2": 0.88, "rough_electron_barrier_at_the_opposite_face_eV": 1.01, "k_mesh": [6, 4, 1], "largest_force_eV_per_angstrom": 0.045, "relaxation_settled": true, "thickest_mixed_layer_angstrom": 2.3, "contact_atoms": 44, "contact_atoms_over_3.6_angstrom_from_the_semiconductors": 23, "structure_from_the_learned_potential": {"lattice_angstrom": [[0.0, 5.329, 0.0], [-9.23, 0.0, 0.0], [0.439, -1.383, 37.738]], "species": ["V", "V", "Pd", "Si", "Pd", "Pd", "Pd", "Pd", "Pd", "Pd", "Pd", "Pd", "Pd", "Si", "Si", "Si", "Si", "Si", "Si", "C", "C", "C", "C", "C", "C", "Si", "Si", "Si", "Si", "Si", "Si", "C", "C", "C", "C", "C", "C", "Si", "Si", "Si", "Si", "Si", "Si", "C", "C", "C", "C", "C", "C", "Si", "Si", "Si", "Si", "Si", "Si", "C", "C", "C", "C", "C", "C", "Si", "Si", "Si", "Si", "Si", "Si", "C", "C", "C", "C", "C", "C", "Si", "Si", "Si", "Si", "Si", "Si", "C", "C", "C", "C", "C", "C", "Si", "Si", "Si", "Si", "Si", "Si", "C", "C", "C", "C", "C", "C", "Si", "Si", "Si", "Si", "Si", "Si", "C", "C", "C", "C", "C", "C", "Si", "Si", "Si", "Si", "Si", "Si", "C", "C", "C", "C", "C", "C", "Si", "Si", "Si", "Si", "Si", "Si", "Pd", "Pd", "Pd", "Pd", "Pd", "Pd", "Pd", "V", "Pd", "Pd", "Pd", "Pd", "Pd", "Pd", "V", "V", "V", "V", "Pd", "Pd", "Pd", "Pd", "Pd", "Pd", "V", "V", "Pd", "Pd", "Pd", "Pd", "Pd", "Pd"], "cartesian_positions_angstrom": [[-8.115, 4.22, -16.178], [-3.512, 4.113, -16.152], [-0.961, 2.806, -16.145], [-8.099, 1.453, -15.975], [-3.51, 1.661, -16.002], [-6.002, 2.815, -15.951], [-1.271, 0.11, -15.919], [-5.758, 0.139, -15.796], [-3.407, 0.08, -13.783], [-8.824, 0.119, -13.774], [-7.78, 2.806, -13.693], [-4.552, 2.807, -13.641], [-1.585, 2.274, -13.644], [-6.168, 3.815, -12.289], [-0.228, 3.658, -12.272], [-4.958, 0.885, -12.25], [-2.871, 3.654, -12.254], [-1.516, 0.475, -12.245], [-7.329, 0.902, -12.223], [-6.158, 3.566, -10.402], [-0.008, 3.548, -10.39], [-4.623, 0.895, -10.386], [-1.537, 0.858, -10.386], [-3.072, 3.55, -10.382], [-7.68, 0.896, -10.373], [-9.231, 1.767, -9.78], [-3.076, 1.765, -9.783], [-7.697, 4.443, -9.765], [-4.617, 4.446, -9.765], [-6.15, 1.792, -9.743], [-1.539, 4.428, -9.72], [-9.232, 1.774, -7.886], [-3.076, 1.772, -7.888], [-7.695, 4.44, -7.878], [-4.615, 4.44, -7.878], [-6.153, 1.785, -7.863], [-1.539, 4.435, -7.85], [-6.154, 0.001, -7.239], [-7.696, 2.666, -7.236], [-4.61, 2.665, -7.236], [-1.539, 2.656, -7.234], [-9.229, 0.001, -7.232], [-3.08, -0.0, -7.233], [-6.155, 5.328, -5.348], [-7.694, 2.664, -5.346], [-3.079, 5.33, -5.345], [-4.614, 2.665, -5.346], [0.0, 0.001, -5.345], [-1.54, 2.661, -5.345], [-7.692, 4.441, -4.718], [-0.0, 1.776, -4.716], [-4.616, 4.441, -4.718], [-6.154, 1.776, -4.719], [-1.539, 4.44, -4.719], [-3.078, 1.776, -4.716], [-7.692, 4.441, -2.831], [0.0, 1.776, -2.831], [-4.615, 4.441, -2.831], [-6.153, 1.776, -2.831], [-1.538, 4.441, -2.831], [-3.077, 1.776, -2.831], [0.0, 3.553, -2.204], [-1.538, 0.888, -2.204], [-6.153, 3.553, -2.204], [-7.692, 0.888, -2.204], [-3.077, 3.553, -2.204], [-4.615, 0.888, -2.204], [0.0, 3.553, -0.317], [-1.538, 0.888, -0.317], [-6.153, 3.553, -0.317], [-7.692, 0.888, -0.317], [-3.077, 3.553, -0.317], [-4.615, 0.888, -0.317], [-6.153, 5.329, 0.314], [-7.692, 2.664, 0.314], [-3.077, 5.329, 0.314], [-4.615, 2.664, 0.314], [0.0, 0.0, 0.314], [-1.538, 2.664, 0.314], [-6.153, 5.329, 2.206], [-7.692, 2.664, 2.206], [-3.077, 5.329, 2.206], [-4.615, 2.664, 2.206], [0.0, 0.0, 2.206], [-1.538, 2.664, 2.206], [0.0, 3.553, 2.831], [-1.538, 0.888, 2.831], [-6.153, 3.553, 2.831], [-7.692, 0.888, 2.831], [-3.077, 3.553, 2.831], [-4.615, 0.888, 2.831], [-0.0, 3.553, 4.718], [-1.541, 0.89, 4.721], [-6.154, 3.554, 4.721], [-7.688, 0.891, 4.721], [-3.076, 3.554, 4.72], [-4.615, 0.886, 4.723], [-7.695, 4.443, 5.345], [0.0, 1.775, 5.344], [-4.616, 4.436, 5.349], [-6.148, 1.78, 5.35], [-1.536, 4.443, 5.345], [-3.081, 1.78, 5.349], [-7.698, 4.446, 7.233], [-1.533, 4.442, 7.233], [-9.23, 1.773, 7.234], [-4.616, 4.433, 7.243], [-3.082, 1.782, 7.243], [-6.146, 1.784, 7.247], [-3.074, 5.328, 7.846], [-6.158, 5.328, 7.852], [-1.535, 2.665, 7.855], [-7.696, 2.67, 7.854], [-9.231, 5.332, 7.878], [-4.612, 2.667, 7.9], [-3.076, 5.326, 9.724], [-6.162, 5.324, 9.734], [-7.697, 2.669, 9.74], [-1.538, 2.659, 9.748], [-0.008, 5.331, 9.807], [-4.612, 2.663, 9.879], [-6.191, 1.753, 10.406], [-1.563, 4.43, 10.416], [-4.614, 4.489, 10.417], [-3.042, 1.739, 10.422], [-9.224, 1.805, 10.433], [-7.683, 4.43, 10.44], [-9.129, 0.161, 12.508], [-9.18, 2.814, 12.588], [-4.554, 0.113, 12.618], [-6.778, 1.537, 12.663], [-2.278, 4.116, 12.676], [-2.311, 1.499, 12.678], [-6.833, 4.15, 12.672], [-4.557, 2.801, 12.752], [-0.75, 1.449, 14.946], [-5.311, 1.443, 14.959], [-5.332, 4.138, 14.959], [-0.727, 4.155, 14.955], [-3.031, 2.823, 14.976], [-7.621, 2.778, 14.975], [-7.682, 0.129, 14.928], [-3.032, 0.137, 15.019], [-6.155, 2.795, 17.146], [-1.516, 2.809, 17.161], [-1.517, 0.13, 17.184], [-6.134, 0.132, 17.195], [-8.425, 4.125, 17.207], [-3.836, 4.121, 17.265], [-8.452, 1.473, 17.214], [-3.836, 1.48, 17.254], [-4.559, 0.151, 19.573], [-9.196, 0.11, 19.443], [-9.202, 2.86, 19.433], [-4.597, 2.804, 19.575], [-6.903, 1.473, 19.429], [-2.244, 1.479, 19.424], [-6.868, 4.179, 19.516], [-2.281, 4.165, 19.485]]}, "structure_relaxed_in_r2scan": {"lattice_angstrom": [[0.0, 5.329, 0.0], [-9.23, 0.0, 0.0], [0.422, -1.444, 37.7]], "species": ["V", "V", "Pd", "Si", "Pd", "Pd", "Pd", "Pd", "Pd", "Pd", "Pd", "Pd", "Pd", "Si", "Si", "Si", "Si", "Si", "Si", "C", "C", "C", "C", "C", "C", "Si", "Si", "Si", "Si", "Si", "Si", "C", "C", "C", "C", "C", "C", "Si", "Si", "Si", "Si", "Si", "Si", "C", "C", "C", "C", "C", "C", "Si", "Si", "Si", "Si", "Si", "Si", "C", "C", "C", "C", "C", "C", "Si", "Si", "Si", "Si", "Si", "Si", "C", "C", "C", "C", "C", "C", "Si", "Si", "Si", "Si", "Si", "Si", "C", "C", "C", "C", "C", "C", "Si", "Si", "Si", "Si", "Si", "Si", "C", "C", "C", "C", "C", "C", "Si", "Si", "Si", "Si", "Si", "Si", "C", "C", "C", "C", "C", "C", "Si", "Si", "Si", "Si", "Si", "Si", "C", "C", "C", "C", "C", "C", "Si", "Si", "Si", "Si", "Si", "Si", "Pd", "Pd", "Pd", "Pd", "Pd", "Pd", "Pd", "V", "Pd", "Pd", "Pd", "Pd", "Pd", "Pd", "V", "V", "V", "V", "Pd", "Pd", "Pd", "Pd", "Pd", "Pd", "V", "V", "Pd", "Pd", "Pd", "Pd", "Pd", "Pd"], "cartesian_positions_angstrom": [[-8.124, 4.22, -16.136], [-3.494, 4.156, -16.139], [-0.955, 2.809, -16.142], [-8.11, 1.446, -15.965], [-3.521, 1.681, -15.981], [-6.022, 2.778, -15.943], [-1.252, 0.126, -15.891], [-5.738, 0.112, -15.725], [-3.42, 0.108, -13.782], [-8.804, 0.103, -13.781], [-7.844, 2.799, -13.718], [-4.525, 2.835, -13.653], [-1.571, 2.272, -13.643], [-6.193, 3.718, -12.296], [-0.254, 3.671, -12.254], [-4.948, 0.937, -12.25], [-2.849, 3.672, -12.249], [-1.519, 0.472, -12.248], [-7.327, 0.915, -12.22], [-6.16, 3.564, -10.398], [-0.009, 3.551, -10.382], [-4.626, 0.896, -10.387], [-1.536, 0.854, -10.39], [-3.07, 3.555, -10.379], [-7.676, 0.893, -10.371], [-9.23, 1.768, -9.788], [-3.074, 1.768, -9.791], [-7.697, 4.441, -9.761], [-4.616, 4.444, -9.77], [-6.152, 1.791, -9.736], [-1.539, 4.429, -9.712], [-9.231, 1.771, -7.887], [-3.075, 1.772, -7.889], [-7.694, 4.439, -7.873], [-4.615, 4.441, -7.88], [-6.152, 1.784, -7.86], [-1.538, 4.435, -7.845], [-6.154, -0.0, -7.24], [-7.697, 2.664, -7.238], [-4.608, 2.666, -7.24], [-1.538, 2.654, -7.238], [-9.228, 0.001, -7.234], [-3.079, 0.001, -7.237], [-6.153, 5.328, -5.348], [-7.694, 2.664, -5.346], [-3.079, 5.33, -5.345], [-4.612, 2.665, -5.348], [0.002, 0.001, -5.343], [-1.538, 2.661, -5.346], [-7.692, 4.44, -4.718], [-0.0, 1.776, -4.716], [-4.615, 4.44, -4.718], [-6.153, 1.776, -4.72], [-1.539, 4.44, -4.72], [-3.076, 1.776, -4.716], [-7.692, 4.441, -2.831], [0.0, 1.776, -2.831], [-4.615, 4.441, -2.831], [-6.153, 1.776, -2.831], [-1.538, 4.441, -2.831], [-3.077, 1.776, -2.831], [0.0, 3.553, -2.204], [-1.538, 0.888, -2.204], [-6.153, 3.553, -2.204], [-7.692, 0.888, -2.204], [-3.077, 3.553, -2.204], [-4.615, 0.888, -2.204], [0.0, 3.553, -0.317], [-1.538, 0.888, -0.317], [-6.153, 3.553, -0.317], [-7.692, 0.888, -0.317], [-3.077, 3.553, -0.317], [-4.615, 0.888, -0.317], [-6.153, 5.329, 0.314], [-7.692, 2.664, 0.314], [-3.077, 5.329, 0.314], [-4.615, 2.664, 0.314], [0.0, 0.0, 0.314], [-1.538, 2.664, 0.314], [-6.153, 5.329, 2.206], [-7.692, 2.664, 2.206], [-3.077, 5.329, 2.206], [-4.615, 2.664, 2.206], [0.0, 0.0, 2.206], [-1.538, 2.664, 2.206], [0.0, 3.553, 2.831], [-1.538, 0.888, 2.831], [-6.153, 3.553, 2.831], [-7.692, 0.888, 2.831], [-3.077, 3.553, 2.831], [-4.615, 0.888, 2.831], [0.001, 3.556, 4.716], [-1.54, 0.895, 4.718], [-6.154, 3.558, 4.719], [-7.686, 0.895, 4.719], [-3.075, 3.559, 4.718], [-4.614, 0.89, 4.721], [-7.694, 4.45, 5.346], [0.002, 1.778, 5.343], [-4.614, 4.44, 5.35], [-6.146, 1.786, 5.35], [-1.533, 4.448, 5.344], [-3.081, 1.786, 5.349], [-7.695, 4.456, 7.232], [-1.532, 4.454, 7.23], [-9.226, 1.78, 7.227], [-4.613, 4.442, 7.242], [-3.082, 1.793, 7.24], [-6.14, 1.793, 7.244], [-3.073, 5.341, 7.852], [-6.152, 5.34, 7.858], [-1.532, 2.675, 7.848], [-7.691, 2.678, 7.85], [-9.229, 5.341, 7.884], [-4.609, 2.678, 7.909], [-3.072, 5.344, 9.72], [-6.152, 5.344, 9.73], [-7.69, 2.684, 9.722], [-1.53, 2.676, 9.724], [-0.002, 5.345, 9.824], [-4.605, 2.68, 9.888], [-6.195, 1.771, 10.417], [-1.57, 4.436, 10.42], [-4.607, 4.51, 10.426], [-3.023, 1.76, 10.429], [-9.221, 1.83, 10.414], [-7.663, 4.44, 10.437], [-9.122, 0.101, 12.588], [-9.177, 2.751, 12.591], [-4.549, 0.075, 12.662], [-6.785, 1.484, 12.672], [-2.264, 4.076, 12.668], [-2.302, 1.464, 12.685], [-6.837, 4.098, 12.649], [-4.555, 2.761, 12.671], [-0.767, 1.423, 14.954], [-5.31, 1.431, 14.946], [-5.346, 4.11, 14.949], [-0.72, 4.118, 14.955], [-3.034, 2.81, 14.974], [-7.617, 2.747, 14.976], [-7.705, 0.093, 14.896], [-3.052, 0.108, 14.946], [-6.148, 2.771, 17.134], [-1.519, 2.788, 17.147], [-1.516, 0.086, 17.196], [-6.129, 0.116, 17.199], [-8.41, 4.107, 17.189], [-3.847, 4.099, 17.256], [-8.46, 1.448, 17.199], [-3.834, 1.452, 17.243], [-4.569, 0.14, 19.533], [-9.234, 0.104, 19.347], [-9.221, 2.866, 19.424], [-4.62, 2.789, 19.584], [-6.932, 1.483, 19.413], [-2.262, 1.47, 19.426], [-6.893, 4.193, 19.554], [-2.309, 4.15, 19.493]]}}, {"contact_face": "(001)", "contact_strains_percent": [2.0, -1.9], "area_angstrom2": 73.8, "formula": "C72Pd53Si82V15", "electron_barrier_eV": 1.42, "hole_barrier_eV": 1.49, "interface_energy_J_per_m2": 1.02, "rough_electron_barrier_at_the_opposite_face_eV": 0.79, "k_mesh": [6, 2, 1], "largest_force_eV_per_angstrom": 0.078, "relaxation_settled": true, "thickest_mixed_layer_angstrom": 0.2, "contact_atoms": 68, "contact_atoms_over_3.6_angstrom_from_the_semiconductors": 43, "structure_from_the_learned_potential": {"lattice_angstrom": [[0.0, 5.329, 0.0], [-13.845, -2.664, 0.0], [-0.15, 1.859, 35.812]], "species": ["V", "V", "V", "V", "V", "Pd", "Pd", "Pd", "Pd", "Pd", "Pd", "Pd", "Pd", "Pd", "Pd", "Pd", "Pd", "Pd", "Pd", "Si", "Si", "Si", "Si", "Si", "Si", "Si", "Si", "Si", "C", "C", "C", "C", "C", "C", "C", "C", "C", "Si", "Si", "Si", "Si", "Si", "Si", "Si", "Si", "Si", "C", "C", "C", "C", "C", "C", "C", "C", "C", "Si", "Si", "Si", "Si", "Si", "Si", "Si", "Si", "Si", "C", "C", "C", "C", "C", "C", "C", "C", "C", "Si", "Si", "Si", "Si", "Si", "Si", "Si", "Si", "Si", "C", "C", "C", "C", "C", "C", "C", "C", "C", "Si", "Si", "Si", "Si", "Si", "Si", "Si", "Si", "Si", "C", "C", "C", "C", "C", "C", "C", "C", "C", "Si", "Si", "Si", "Si", "Si", "Si", "Si", "Si", "Si", "C", "C", "C", "C", "C", "C", "C", "C", "C", "Si", "Si", "Si", "Si", "Si", "Si", "Si", "Si", "Si", "C", "C", "C", "C", "C", "C", "C", "C", "C", "Si", "Si", "Si", "Si", "Si", "Si", "Si", "Si", "Si", "C", "C", "C", "C", "C", "C", "C", "C", "C", "Si", "Si", "Si", "Si", "Si", "Si", "Si", "Si", "Si", "Pd", "Pd", "Pd", "Pd", "Pd", "Pd", "Pd", "Pd", "Pd", "Si", "Pd", "Pd", "Pd", "Pd", "Pd", "V", "V", "V", "V", "V", "Pd", "Pd", "Pd", "Pd", "Pd", "Pd", "Pd", "Pd", "Pd", "Pd", "V", "V", "V", "V", "V", "Pd", "Pd", "Pd", "Pd", "Pd", "Pd", "Pd", "Pd", "Pd", "Pd", "Pd", "Pd", "Pd", "Pd", "Pd"], "cartesian_positions_angstrom": [[-7.043, 3.985, -13.616], [-9.846, 1.326, -13.607], [-1.524, 4.027, -13.649], [-4.255, 1.243, -13.599], [-12.61, -1.394, -13.59], [-1.539, 1.207, -13.461], [-12.72, 1.356, -13.331], [-4.169, 3.981, -13.319], [-7.062, 1.259, -13.296], [-9.813, -1.397, -13.292], [-5.9, -0.277, -11.314], [-13.847, -2.307, -11.309], [-11.018, 2.429, -11.302], [-7.766, 2.96, -11.274], [-4.926, 2.33, -11.288], [-1.766, 2.772, -11.313], [-9.121, 0.317, -11.27], [-11.951, -0.236, -11.274], [-2.954, 0.082, -11.192], [-4.379, 4.19, -9.771], [-12.609, 1.612, -9.772], [-13.84, -0.526, -9.78], [-10.408, -1.075, -9.762], [-6.51, 1.561, -9.758], [-1.306, 4.417, -9.734], [-3.208, 1.9, -9.718], [-9.256, 2.033, -9.69], [-7.662, -0.66, -9.684], [-4.603, 4.42, -7.892], [-13.847, -0.873, -7.9], [-12.311, 1.786, -7.894], [-10.744, -0.891, -7.887], [-6.18, 1.759, -7.881], [-3.091, 1.766, -7.857], [-1.532, 4.451, -7.865], [-9.243, 1.778, -7.835], [-7.676, -0.893, -7.828], [-12.295, 0.005, -7.264], [-13.839, -2.648, -7.246], [-4.638, 2.651, -7.24], [-1.538, 2.669, -7.24], [-3.075, -0.012, -7.24], [-6.136, -0.009, -7.229], [-10.784, 2.669, -7.233], [-9.226, 0.001, -7.218], [-7.696, 2.659, -7.214], [-12.304, 0.001, -5.365], [-9.23, 0.0, -5.337], [-10.777, 2.666, -5.347], [-6.144, -0.003, -5.344], [-7.694, 2.662, -5.335], [-3.078, -0.004, -5.352], [-4.623, 2.66, -5.352], [0.0, 0.008, -5.355], [-1.541, 2.664, -5.352], [0.002, 1.78, -4.719], [-10.772, -0.887, -4.713], [-12.31, 1.776, -4.718], [-7.689, -0.888, -4.71], [-9.236, 1.778, -4.709], [-4.613, 4.436, -4.712], [-6.154, 1.773, -4.709], [-1.536, 4.442, -4.717], [-3.079, 1.774, -4.717], [0.0, 1.776, -2.831], [-10.768, -0.888, -2.831], [-12.307, 1.776, -2.831], [-7.692, -0.888, -2.831], [-9.23, 1.776, -2.831], [-4.615, 4.441, -2.831], [-6.153, 1.776, -2.831], [-1.538, 4.441, -2.831], [-3.077, 1.776, -2.831], [-1.538, 0.888, -2.204], [-12.307, -1.776, -2.204], [0.0, 3.553, -2.204], [-9.23, -1.776, -2.204], [-10.768, 0.888, -2.204], [-6.153, 3.553, -2.204], [-7.692, 0.888, -2.204], [-3.077, 3.553, -2.204], [-4.615, 0.888, -2.204], [-1.538, 0.888, -0.317], [-12.307, -1.776, -0.317], [0.0, 3.553, -0.317], [-9.23, -1.776, -0.317], [-10.768, 0.888, -0.317], [-6.153, 3.553, -0.317], [-7.692, 0.888, -0.317], [-3.077, 3.553, -0.317], [-4.615, 0.888, -0.317], [-12.307, 0.0, 0.314], [-9.23, 0.0, 0.314], [-10.768, 2.664, 0.314], [-6.153, 0.0, 0.314], [-7.692, 2.664, 0.314], [-3.077, 0.0, 0.314], [-4.615, 2.664, 0.314], [0.0, 0.0, 0.314], [-1.538, 2.664, 0.314], [-12.307, 0.0, 2.206], [-9.23, 0.0, 2.206], [-10.768, 2.664, 2.206], [-6.153, 0.0, 2.206], [-7.692, 2.664, 2.206], [-3.077, 0.0, 2.206], [-4.615, 2.664, 2.206], [0.0, 0.0, 2.206], [-1.538, 2.664, 2.206], [-1.538, 0.888, 2.831], [-12.307, -1.776, 2.831], [0.0, 3.553, 2.831], [-9.23, -1.776, 2.831], [-10.768, 0.888, 2.831], [-6.153, 3.553, 2.831], [-7.692, 0.888, 2.831], [-3.077, 3.553, 2.831], [-4.615, 0.888, 2.831], [-1.539, 0.889, 4.72], [-12.307, -1.775, 4.72], [-0.0, 3.554, 4.721], [-9.231, -1.775, 4.721], [-10.768, 0.889, 4.72], [-6.153, 3.554, 4.722], [-7.692, 0.889, 4.72], [-3.078, 3.553, 4.722], [-4.616, 0.888, 4.72], [-0.001, 1.777, 5.346], [-10.769, -0.888, 5.347], [-12.306, 1.777, 5.345], [-7.692, -0.887, 5.346], [-9.23, 1.777, 5.347], [-4.615, 4.442, 5.349], [-6.153, 1.776, 5.347], [-1.54, 4.442, 5.347], [-3.078, 1.775, 5.348], [-7.692, -0.884, 7.238], [-12.307, 1.779, 7.237], [-9.231, 1.779, 7.239], [-6.154, 1.777, 7.24], [-13.847, -0.888, 7.236], [-10.77, -0.887, 7.239], [-1.54, 4.444, 7.239], [-3.079, 1.774, 7.239], [-4.614, 4.444, 7.244], [-7.692, 2.67, 7.861], [-12.309, 0.003, 7.86], [-1.541, 2.667, 7.858], [-13.846, 2.663, 7.863], [-4.615, 2.667, 7.864], [-10.77, 2.665, 7.866], [-6.153, -0.001, 7.868], [-9.231, 0.002, 7.865], [-3.076, -0.001, 7.875], [-7.69, 2.671, 9.762], [-4.612, 2.667, 9.762], [-1.544, 2.664, 9.753], [-12.316, 0.002, 9.763], [-13.842, 2.66, 9.771], [-9.237, 0.002, 9.773], [-10.77, 2.664, 9.778], [-6.158, -0.001, 9.782], [-3.073, -0.0, 9.796], [-6.155, 1.786, 10.391], [-0.01, 1.776, 10.387], [-10.775, -0.883, 10.404], [-9.226, 1.775, 10.413], [-3.075, 1.787, 10.4], [-12.314, 1.768, 10.44], [-4.613, 4.428, 10.446], [-7.694, -0.898, 10.439], [-1.53, 4.414, 10.445], [-3.074, 4.427, 12.565], [-5.818, -0.854, 12.6], [-0.291, 4.483, 12.593], [-8.576, -0.72, 12.656], [-11.39, 1.699, 12.656], [-11.331, -0.962, 12.702], [-8.63, 1.946, 12.702], [-5.853, 1.819, 12.721], [-0.302, 1.813, 12.723], [-3.018, 1.869, 12.793], [-4.319, 0.567, 14.499], [-1.732, 3.12, 14.555], [-7.221, 3.215, 14.595], [-12.747, -2.228, 14.592], [-9.968, 0.491, 14.606], [-7.238, 0.506, 14.63], [-12.74, 0.484, 14.619], [-9.971, 3.164, 14.666], [-4.495, 3.264, 14.641], [-1.628, 0.409, 14.66], [-8.58, 1.841, 16.56], [-5.815, -0.784, 16.506], [-0.29, 4.451, 16.528], [-11.367, -0.846, 16.542], [-3.058, 1.833, 16.572], [-8.593, -0.824, 16.581], [-5.817, 1.858, 16.509], [-0.283, 1.8, 16.531], [-11.347, 1.821, 16.552], [-3.066, 4.497, 16.528], [-12.735, -2.184, 18.458], [-9.983, 0.503, 18.483], [-4.458, 0.504, 18.452], [-1.667, 3.15, 18.448], [-7.193, 3.173, 18.477], [-9.985, 3.16, 18.501], [-7.18, 0.507, 18.497], [-1.658, 0.454, 18.457], [-12.724, 0.511, 18.476], [-4.48, 3.198, 18.468], [-11.36, 1.846, 20.489], [-8.589, -0.844, 20.456], [-3.058, 4.483, 20.426], [-0.277, 1.817, 20.351], [-5.805, 1.844, 20.45], [-11.371, -0.817, 20.447], [-8.587, 1.82, 20.457], [-3.066, 1.81, 20.342], [-0.277, 4.485, 20.442], [-5.819, -0.825, 20.495]]}, "structure_relaxed_in_r2scan": {"lattice_angstrom": [[0.0, 5.329, 0.0], [-13.845, -2.664, 0.0], [-0.138, 1.885, 35.792]], "species": ["V", "V", "V", "V", "V", "Pd", "Pd", "Pd", "Pd", "Pd", "Pd", "Pd", "Pd", "Pd", "Pd", "Pd", "Pd", "Pd", "Pd", "Si", "Si", "Si", "Si", "Si", "Si", "Si", "Si", "Si", "C", "C", "C", "C", "C", "C", "C", "C", "C", "Si", "Si", "Si", "Si", "Si", "Si", "Si", "Si", "Si", "C", "C", "C", "C", "C", "C", "C", "C", "C", "Si", "Si", "Si", "Si", "Si", "Si", "Si", "Si", "Si", "C", "C", "C", "C", "C", "C", "C", "C", "C", "Si", "Si", "Si", "Si", "Si", "Si", "Si", "Si", "Si", "C", "C", "C", "C", "C", "C", "C", "C", "C", "Si", "Si", "Si", "Si", "Si", "Si", "Si", "Si", "Si", "C", "C", "C", "C", "C", "C", "C", "C", "C", "Si", "Si", "Si", "Si", "Si", "Si", "Si", "Si", "Si", "C", "C", "C", "C", "C", "C", "C", "C", "C", "Si", "Si", "Si", "Si", "Si", "Si", "Si", "Si", "Si", "C", "C", "C", "C", "C", "C", "C", "C", "C", "Si", "Si", "Si", "Si", "Si", "Si", "Si", "Si", "Si", "C", "C", "C", "C", "C", "C", "C", "C", "C", "Si", "Si", "Si", "Si", "Si", "Si", "Si", "Si", "Si", "Pd", "Pd", "Pd", "Pd", "Pd", "Pd", "Pd", "Pd", "Pd", "Si", "Pd", "Pd", "Pd", "Pd", "Pd", "V", "V", "V", "V", "V", "Pd", "Pd", "Pd", "Pd", "Pd", "Pd", "Pd", "Pd", "Pd", "Pd", "V", "V", "V", "V", "V", "Pd", "Pd", "Pd", "Pd", "Pd", "Pd", "Pd", "Pd", "Pd", "Pd", "Pd", "Pd", "Pd", "Pd", "Pd"], "cartesian_positions_angstrom": [[-7.054, 3.981, -13.616], [-9.86, 1.305, -13.58], [-1.543, 4.022, -13.663], [-4.261, 1.26, -13.584], [-12.63, -1.388, -13.549], [-1.554, 1.223, -13.435], [-12.729, 1.318, -13.316], [-4.198, 3.973, -13.325], [-7.054, 1.234, -13.331], [-9.81, -1.403, -13.271], [-5.994, -0.224, -11.266], [-13.839, -2.342, -11.302], [-11.039, 2.456, -11.295], [-7.695, 2.861, -11.303], [-4.846, 2.382, -11.246], [-1.733, 2.738, -11.284], [-9.115, 0.321, -11.262], [-11.916, -0.22, -11.269], [-2.973, 0.034, -11.22], [-4.439, 4.253, -9.772], [-12.625, 1.606, -9.765], [-13.815, -0.546, -9.779], [-10.389, -1.068, -9.744], [-6.43, 1.588, -9.751], [-1.339, 4.414, -9.728], [-3.168, 1.829, -9.722], [-9.249, 2.055, -9.703], [-7.746, -0.789, -9.695], [-4.598, 4.422, -7.892], [-13.842, -0.871, -7.897], [-12.313, 1.789, -7.891], [-10.743, -0.883, -7.88], [-6.182, 1.76, -7.879], [-3.082, 1.77, -7.862], [-1.528, 4.45, -7.859], [-9.239, 1.79, -7.844], [-7.678, -0.888, -7.832], [-12.296, 0.01, -7.26], [-13.837, -2.647, -7.244], [-4.629, 2.652, -7.245], [-1.53, 2.671, -7.236], [-3.069, -0.011, -7.243], [-6.138, -0.01, -7.235], [-10.781, 2.674, -7.238], [-9.225, 0.009, -7.22], [-7.7, 2.663, -7.211], [-12.303, 0.004, -5.358], [-9.228, 0.004, -5.336], [-10.775, 2.668, -5.345], [-6.144, -0.002, -5.344], [-7.692, 2.664, -5.332], [-3.077, -0.003, -5.351], [-4.621, 2.66, -5.352], [0.002, 0.008, -5.35], [-1.538, 2.665, -5.347], [0.004, 1.78, -4.718], [-10.77, -0.885, -4.716], [-12.309, 1.779, -4.718], [-7.688, -0.886, -4.712], [-9.235, 1.78, -4.711], [-4.612, 4.438, -4.715], [-6.152, 1.773, -4.712], [-1.536, 4.444, -4.719], [-3.078, 1.774, -4.719], [0.0, 1.776, -2.831], [-10.768, -0.888, -2.831], [-12.307, 1.776, -2.831], [-7.692, -0.888, -2.831], [-9.23, 1.776, -2.831], [-4.615, 4.441, -2.831], [-6.153, 1.776, -2.831], [-1.538, 4.441, -2.831], [-3.077, 1.776, -2.831], [-1.538, 0.888, -2.204], [-12.307, -1.776, -2.204], [0.0, 3.553, -2.204], [-9.23, -1.776, -2.204], [-10.768, 0.888, -2.204], [-6.153, 3.553, -2.204], [-7.692, 0.888, -2.204], [-3.077, 3.553, -2.204], [-4.615, 0.888, -2.204], [-1.538, 0.888, -0.317], [-12.307, -1.776, -0.317], [0.0, 3.553, -0.317], [-9.23, -1.776, -0.317], [-10.768, 0.888, -0.317], [-6.153, 3.553, -0.317], [-7.692, 0.888, -0.317], [-3.077, 3.553, -0.317], [-4.615, 0.888, -0.317], [-12.307, 0.0, 0.314], [-9.23, 0.0, 0.314], [-10.768, 2.664, 0.314], [-6.153, 0.0, 0.314], [-7.692, 2.664, 0.314], [-3.077, 0.0, 0.314], [-4.615, 2.664, 0.314], [0.0, 0.0, 0.314], [-1.538, 2.664, 0.314], [-12.307, 0.0, 2.206], [-9.23, 0.0, 2.206], [-10.768, 2.664, 2.206], [-6.153, 0.0, 2.206], [-7.692, 2.664, 2.206], [-3.077, 0.0, 2.206], [-4.615, 2.664, 2.206], [0.0, 0.0, 2.206], [-1.538, 2.664, 2.206], [-1.538, 0.888, 2.831], [-12.307, -1.776, 2.831], [0.0, 3.553, 2.831], [-9.23, -1.776, 2.831], [-10.768, 0.888, 2.831], [-6.153, 3.553, 2.831], [-7.692, 0.888, 2.831], [-3.077, 3.553, 2.831], [-4.615, 0.888, 2.831], [-1.539, 0.884, 4.717], [-12.307, -1.779, 4.714], [-0.002, 3.549, 4.717], [-9.229, -1.779, 4.715], [-10.769, 0.886, 4.715], [-6.152, 3.55, 4.719], [-7.691, 0.885, 4.716], [-3.077, 3.548, 4.72], [-4.615, 0.884, 4.718], [-0.0, 1.771, 5.345], [-10.768, -0.892, 5.343], [-12.308, 1.773, 5.344], [-7.692, -0.891, 5.346], [-9.23, 1.773, 5.344], [-4.614, 4.437, 5.352], [-6.153, 1.772, 5.348], [-1.539, 4.437, 5.35], [-3.077, 1.77, 5.348], [-7.693, -0.894, 7.232], [-12.308, 1.77, 7.227], [-9.23, 1.771, 7.228], [-6.153, 1.768, 7.236], [-13.847, -0.898, 7.231], [-10.768, -0.895, 7.226], [-1.54, 4.433, 7.24], [-3.077, 1.765, 7.238], [-4.613, 4.433, 7.243], [-7.693, 2.659, 7.864], [-12.306, -0.008, 7.856], [-1.538, 2.655, 7.866], [-13.842, 2.654, 7.868], [-4.616, 2.654, 7.872], [-10.769, 2.656, 7.86], [-6.156, -0.011, 7.869], [-9.233, -0.005, 7.864], [-3.076, -0.011, 7.881], [-7.691, 2.661, 9.755], [-4.615, 2.653, 9.769], [-1.539, 2.653, 9.755], [-12.309, -0.008, 9.742], [-13.835, 2.657, 9.774], [-9.241, -0.001, 9.76], [-10.766, 2.658, 9.753], [-6.163, -0.011, 9.771], [-3.074, -0.006, 9.799], [-6.168, 1.77, 10.411], [0.008, 1.774, 10.402], [-10.771, -0.896, 10.412], [-9.234, 1.769, 10.415], [-3.073, 1.781, 10.397], [-12.298, 1.756, 10.423], [-4.625, 4.422, 10.44], [-7.705, -0.906, 10.421], [-1.524, 4.407, 10.435], [-3.082, 4.412, 12.559], [-5.779, -0.827, 12.622], [-0.326, 4.493, 12.605], [-8.555, -0.675, 12.633], [-11.426, 1.711, 12.647], [-11.325, -0.949, 12.714], [-8.647, 1.989, 12.704], [-5.87, 1.849, 12.742], [-0.301, 1.815, 12.735], [-2.972, 1.877, 12.79], [-4.267, 0.627, 14.481], [-1.75, 3.115, 14.553], [-7.235, 3.264, 14.579], [-12.742, -2.228, 14.584], [-9.973, 0.511, 14.585], [-7.262, 0.561, 14.598], [-12.728, 0.483, 14.573], [-9.976, 3.183, 14.613], [-4.516, 3.304, 14.604], [-1.597, 0.393, 14.643], [-8.587, 1.871, 16.538], [-5.805, -0.74, 16.463], [-0.288, 4.452, 16.51], [-11.366, -0.83, 16.517], [-3.055, 1.851, 16.58], [-8.598, -0.793, 16.565], [-5.822, 1.904, 16.472], [-0.275, 1.801, 16.507], [-11.348, 1.833, 16.536], [-3.062, 4.515, 16.503], [-12.728, -2.167, 18.448], [-9.982, 0.514, 18.47], [-4.457, 0.539, 18.425], [-1.669, 3.154, 18.427], [-7.196, 3.201, 18.456], [-10.001, 3.181, 18.49], [-7.17, 0.531, 18.473], [-1.644, 0.463, 18.445], [-12.72, 0.515, 18.466], [-4.492, 3.233, 18.444], [-11.366, 1.858, 20.494], [-8.588, -0.828, 20.452], [-3.059, 4.507, 20.415], [-0.272, 1.836, 20.374], [-5.8, 1.863, 20.438], [-11.37, -0.803, 20.472], [-8.599, 1.836, 20.445], [-3.065, 1.84, 20.342], [-0.277, 4.5, 20.435], [-5.818, -0.803, 20.484]]}}, {"contact_face": "(001)", "contact_strains_percent": [-1.9, -5.6], "area_angstrom2": 41.0, "formula": "C45Pd32Si51V9", "electron_barrier_eV": 1.31, "hole_barrier_eV": 1.6, "interface_energy_J_per_m2": 0.63, "rough_electron_barrier_at_the_opposite_face_eV": 1.49, "k_mesh": [6, 4, 1], "largest_force_eV_per_angstrom": 0.056, "relaxation_settled": true, "thickest_mixed_layer_angstrom": 2.4, "contact_atoms": 41, "contact_atoms_over_3.6_angstrom_from_the_semiconductors": 21, "structure_from_the_learned_potential": {"lattice_angstrom": [[0.0, 5.329, 0.0], [-7.692, -2.664, 0.0], [0.608, 1.423, 39.346]], "species": ["V", "V", "V", "Pd", "Pd", "Pd", "Si", "Pd", "Pd", "Pd", "Pd", "Pd", "Pd", "Si", "Si", "Si", "Si", "C", "C", "C", "C", "C", "Si", "Si", "Si", "Si", "Si", "C", "C", "C", "C", "C", "Si", "Si", "Si", "Si", "Si", "C", "C", "C", "C", "C", "Si", "Si", "Si", "Si", "Si", "C", "C", "C", "C", "C", "Si", "Si", "Si", "Si", "Si", "C", "C", "C", "C", "C", "Si", "Si", "Si", "Si", "Si", "C", "C", "C", "C", "C", "Si", "Si", "Si", "Si", "Si", "C", "C", "C", "C", "C", "Si", "Si", "Si", "Si", "Si", "C", "C", "C", "C", "C", "Si", "Si", "Si", "Si", "Si", "C", "C", "C", "C", "C", "Si", "Si", "Si", "Si", "Si", "Pd", "Pd", "Pd", "Pd", "Pd", "Si", "Pd", "Pd", "Pd", "V", "V", "V", "Pd", "Pd", "Pd", "Pd", "Pd", "Pd", "Pd", "Pd", "Pd", "V", "V", "V", "Pd", "Pd", "Pd", "Pd", "Pd", "Pd"], "cartesian_positions_angstrom": [[-5.903, -0.988, -16.688], [-3.168, 1.679, -16.48], [-0.852, 3.825, -16.346], [-3.382, 4.237, -16.218], [-6.094, 1.869, -16.215], [-0.758, 1.005, -16.056], [-4.638, 0.588, -14.848], [-6.834, -0.249, -14.492], [-4.682, 3.012, -14.002], [-2.483, 0.14, -13.932], [-1.815, 2.816, -13.853], [-7.439, 2.374, -13.671], [-4.972, 0.491, -12.502], [-3.29, 3.896, -12.301], [-1.165, 1.091, -12.27], [-7.551, 0.591, -12.193], [-6.16, -1.606, -12.193], [-3.094, 3.583, -10.44], [-1.508, 0.9, -10.42], [-4.632, 0.87, -10.364], [-7.694, 0.88, -10.348], [-6.146, -1.793, -10.323], [-3.102, 1.772, -9.856], [-1.542, 4.448, -9.794], [-6.129, 1.754, -9.751], [-4.619, -0.861, -9.732], [-7.682, -0.895, -9.713], [-3.072, 1.783, -7.92], [-1.543, 4.446, -7.896], [-6.157, 1.772, -7.855], [-4.613, -0.896, -7.85], [-7.693, -0.891, -7.844], [-3.077, 0.01, -7.252], [-1.549, 2.668, -7.249], [-4.61, 2.657, -7.242], [-0.002, 5.322, -7.231], [-6.15, -0.001, -7.222], [-6.154, -0.002, -5.334], [-3.075, 0.005, -5.352], [-4.613, 2.661, -5.345], [-0.004, -0.003, -5.34], [-1.543, 2.667, -5.351], [-0.004, 1.776, -4.721], [-4.612, -0.89, -4.722], [-6.153, 1.776, -4.718], [-1.542, 4.442, -4.721], [-3.077, 1.777, -4.72], [0.0, 1.776, -2.831], [-4.615, -0.888, -2.831], [-6.153, 1.776, -2.831], [-1.538, 4.441, -2.831], [-3.077, 1.776, -2.831], [-1.538, 0.888, -2.204], [-6.153, -1.776, -2.204], [0.0, 3.553, -2.204], [-3.077, 3.553, -2.204], [-4.615, 0.888, -2.204], [-1.538, 0.888, -0.317], [-6.153, -1.776, -0.317], [0.0, 3.553, -0.317], [-3.077, 3.553, -0.317], [-4.615, 0.888, -0.317], [-6.153, 0.0, 0.314], [-3.077, 0.0, 0.314], [-4.615, 2.664, 0.314], [0.0, 0.0, 0.314], [-1.538, 2.664, 0.314], [-6.153, 0.0, 2.206], [-3.077, 0.0, 2.206], [-4.615, 2.664, 2.206], [0.0, 0.0, 2.206], [-1.538, 2.664, 2.206], [-1.538, 0.888, 2.831], [-6.153, -1.776, 2.831], [0.0, 3.553, 2.831], [-3.077, 3.553, 2.831], [-4.615, 0.888, 2.831], [-1.54, 0.889, 4.722], [-6.154, -1.774, 4.72], [0.0, 3.553, 4.721], [-3.076, 3.552, 4.721], [-4.614, 0.891, 4.721], [-0.002, 1.777, 5.347], [-4.614, -0.886, 5.346], [-6.153, 1.779, 5.345], [-1.539, 4.44, 5.349], [-3.077, 1.778, 5.352], [-6.153, 1.781, 7.232], [-0.0, 1.777, 7.237], [-4.612, -0.884, 7.236], [-1.54, 4.438, 7.242], [-3.078, 1.78, 7.247], [-6.151, 0.005, 7.852], [-7.692, 2.662, 7.862], [-4.621, 2.672, 7.867], [-1.535, 2.662, 7.874], [-3.075, 0.002, 7.872], [-6.151, 0.01, 9.746], [-0.004, 5.319, 9.761], [-1.528, 2.655, 9.787], [-4.631, 2.68, 9.776], [-3.075, 0.006, 9.781], [-7.666, -0.906, 10.387], [-3.088, 1.789, 10.399], [-6.158, 1.774, 10.425], [-1.538, 4.437, 10.43], [-4.629, -0.871, 10.433], [-6.834, -1.169, 12.621], [-3.68, 2.125, 12.681], [-4.179, -0.541, 12.746], [-6.418, 1.499, 12.776], [-1.491, 4.305, 12.809], [-1.445, 1.541, 13.007], [-5.268, 3.113, 14.721], [-2.702, 0.437, 14.816], [-0.189, 2.913, 14.782], [-0.101, 0.219, 14.956], [-5.29, 0.403, 14.956], [-2.723, 3.114, 15.025], [-1.429, 1.684, 16.9], [-6.562, 1.683, 16.873], [-3.99, -0.934, 16.897], [-1.427, 4.349, 16.903], [-6.548, -0.981, 16.872], [-4.006, 1.734, 16.861], [-2.708, 3.01, 18.909], [-0.149, 0.344, 18.902], [-5.268, 0.42, 18.909], [-5.274, 3.065, 18.909], [-2.709, 0.379, 18.918], [-0.148, 2.988, 18.895], [-3.993, 1.755, 20.953], [-1.413, 4.302, 20.912], [-6.567, -0.936, 20.858], [-3.978, -0.938, 20.922], [-1.433, 1.629, 20.982], [-6.569, 1.727, 20.952]]}, "structure_relaxed_in_r2scan": {"lattice_angstrom": [[0.0, 5.329, 0.0], [-7.692, -2.664, 0.0], [0.562, 1.45, 39.291]], "species": ["V", "V", "V", "Pd", "Pd", "Pd", "Si", "Pd", "Pd", "Pd", "Pd", "Pd", "Pd", "Si", "Si", "Si", "Si", "C", "C", "C", "C", "C", "Si", "Si", "Si", "Si", "Si", "C", "C", "C", "C", "C", "Si", "Si", "Si", "Si", "Si", "C", "C", "C", "C", "C", "Si", "Si", "Si", "Si", "Si", "C", "C", "C", "C", "C", "Si", "Si", "Si", "Si", "Si", "C", "C", "C", "C", "C", "Si", "Si", "Si", "Si", "Si", "C", "C", "C", "C", "C", "Si", "Si", "Si", "Si", "Si", "C", "C", "C", "C", "C", "Si", "Si", "Si", "Si", "Si", "C", "C", "C", "C", "C", "Si", "Si", "Si", "Si", "Si", "C", "C", "C", "C", "C", "Si", "Si", "Si", "Si", "Si", "Pd", "Pd", "Pd", "Pd", "Pd", "Si", "Pd", "Pd", "Pd", "V", "V", "V", "Pd", "Pd", "Pd", "Pd", "Pd", "Pd", "Pd", "Pd", "Pd", "V", "V", "V", "Pd", "Pd", "Pd", "Pd", "Pd", "Pd"], "cartesian_positions_angstrom": [[-5.913, -1.004, -16.651], [-3.197, 1.716, -16.496], [-0.811, 3.802, -16.348], [-3.343, 4.267, -16.181], [-6.082, 1.874, -16.192], [-0.807, 1.045, -16.03], [-4.614, 0.6, -14.851], [-6.821, -0.23, -14.46], [-4.668, 3.003, -13.989], [-2.466, 0.101, -13.9], [-1.84, 2.771, -13.84], [-7.423, 2.389, -13.682], [-4.95, 0.51, -12.473], [-3.292, 3.865, -12.274], [-1.151, 1.08, -12.248], [-7.562, 0.613, -12.19], [-6.155, -1.593, -12.195], [-3.092, 3.58, -10.431], [-1.501, 0.903, -10.409], [-4.632, 0.87, -10.346], [-7.695, 0.877, -10.344], [-6.15, -1.785, -10.328], [-3.096, 1.772, -9.841], [-1.541, 4.45, -9.786], [-6.134, 1.762, -9.752], [-4.62, -0.865, -9.732], [-7.681, -0.892, -9.697], [-3.072, 1.782, -7.912], [-1.541, 4.446, -7.89], [-6.158, 1.774, -7.855], [-4.611, -0.895, -7.85], [-7.691, -0.89, -7.836], [-3.074, 0.008, -7.25], [-1.548, 2.668, -7.247], [-4.61, 2.658, -7.242], [-0.001, 5.322, -7.229], [-6.147, 0.0, -7.223], [-6.152, -0.001, -5.335], [-3.074, 0.004, -5.351], [-4.612, 2.66, -5.345], [-0.003, -0.002, -5.338], [-1.542, 2.667, -5.349], [-0.002, 1.777, -4.72], [-4.612, -0.89, -4.721], [-6.152, 1.776, -4.717], [-1.54, 4.441, -4.719], [-3.076, 1.776, -4.719], [0.0, 1.776, -2.831], [-4.615, -0.888, -2.831], [-6.153, 1.776, -2.831], [-1.538, 4.441, -2.831], [-3.077, 1.776, -2.831], [-1.538, 0.888, -2.204], [-6.153, -1.776, -2.204], [0.0, 3.553, -2.204], [-3.077, 3.553, -2.204], [-4.615, 0.888, -2.204], [-1.538, 0.888, -0.317], [-6.153, -1.776, -0.317], [0.0, 3.553, -0.317], [-3.077, 3.553, -0.317], [-4.615, 0.888, -0.317], [-6.153, 0.0, 0.314], [-3.077, 0.0, 0.314], [-4.615, 2.664, 0.314], [0.0, 0.0, 0.314], [-1.538, 2.664, 0.314], [-6.153, 0.0, 2.206], [-3.077, 0.0, 2.206], [-4.615, 2.664, 2.206], [0.0, 0.0, 2.206], [-1.538, 2.664, 2.206], [-1.538, 0.888, 2.831], [-6.153, -1.776, 2.831], [0.0, 3.553, 2.831], [-3.077, 3.553, 2.831], [-4.615, 0.888, 2.831], [-1.536, 0.886, 4.722], [-6.152, -1.775, 4.718], [0.001, 3.552, 4.719], [-3.075, 3.549, 4.72], [-4.612, 0.888, 4.72], [0.002, 1.776, 5.345], [-4.611, -0.888, 5.343], [-6.151, 1.777, 5.34], [-1.538, 4.438, 5.347], [-3.074, 1.775, 5.35], [-6.152, 1.779, 7.225], [0.004, 1.774, 7.232], [-4.61, -0.889, 7.231], [-1.538, 4.434, 7.238], [-3.075, 1.776, 7.246], [-6.148, 0.002, 7.847], [-7.69, 2.659, 7.856], [-4.618, 2.667, 7.865], [-1.53, 2.659, 7.875], [-3.074, -0.004, 7.871], [-6.15, 0.004, 9.731], [-0.002, 5.318, 9.75], [-1.531, 2.651, 9.788], [-4.631, 2.675, 9.769], [-3.074, -0.003, 9.775], [-7.665, -0.907, 10.38], [-3.091, 1.776, 10.392], [-6.156, 1.765, 10.418], [-1.536, 4.435, 10.423], [-4.635, -0.879, 10.43], [-6.883, -1.184, 12.636], [-3.77, 2.041, 12.66], [-4.177, -0.625, 12.747], [-6.5, 1.484, 12.751], [-1.493, 4.366, 12.809], [-1.499, 1.646, 12.973], [-5.333, 3.079, 14.678], [-2.736, 0.498, 14.781], [-0.23, 2.926, 14.756], [-0.159, 0.245, 14.942], [-5.325, 0.398, 14.863], [-2.798, 3.18, 14.95], [-1.473, 1.703, 16.879], [-6.607, 1.678, 16.802], [-4.037, -0.886, 16.829], [-1.477, 4.367, 16.844], [-6.587, -0.986, 16.82], [-4.054, 1.783, 16.805], [-2.764, 3.041, 18.878], [-0.174, 0.343, 18.86], [-5.308, 0.45, 18.882], [-5.314, 3.096, 18.869], [-2.761, 0.4, 18.882], [-0.196, 2.994, 18.871], [-4.039, 1.8, 20.961], [-1.441, 4.312, 20.881], [-6.611, -0.926, 20.857], [-4.016, -0.889, 20.916], [-1.48, 1.636, 20.937], [-6.61, 1.739, 20.932]]}}], "notes_on_the_results": {"notes": ["in 2 of its 3 cells the two crystals have mixed, so the interface isn't abrupt: the barrier there is that of the mixed layer found, and not of the contact's own crystal and face, and the interface energy includes the heat of that reaction, as far as this thin cell and short search let it go", "the search could add or remove atoms at the chemical potentials given, as if from a reservoir, and the interface energy includes what that gained; had the two crystals been their only source, with pure elements left over, the same cells would give 1.42 J/m², or less if those elements reacted in turn"]}, "run_times": ["structure search with the learned potential PET-MAD, 3 runs (137 to 222 atoms): 852 to 1,090 s each on 16 vCPUs (AMD EPYC).", "r²SCAN relaxation in our DFT code, 3 runs (137 to 222 atoms): 277 to 1,195 s each on 16 vCPUs (AMD EPYC, Intel Xeon).", "r²SCAN single point in our DFT code (159 atoms): 1,555 s on 16 vCPUs (Intel Xeon).", "r²SCAN single point in our DFT code, 2 runs (137 to 222 atoms): 200 to 645 s each on 16 vCPUs (AMD EPYC, Intel Xeon)."]}